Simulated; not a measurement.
{"formula": "Ba2Be2PuO6", "space_group": "R-3m", "property": "band gap", "method": {"name": "HSE06, without phonons or spin–orbit coupling", "program": "dft", "known_error": "We have no test on such magnets, and in our tests on four magnetic dioxides of actinides HSE06 missed the measured gap by 0.3 eV on average."}, "notes": ["Spin–orbit coupling, which is left out, splits a partly filled f shell, and may change this gap markedly.", "Coordinates of k are in the reciprocal axes of the conventional cell.", "The remaining notes are on the crystal's structure and ground state.", "A partly filled 5f shell has several states in r²SCAN, and a calculation can end in one that is up to 0.1 eV per atom above the lowest, with another gap and another ranking of the magnetic orders.", "r²SCAN puts the filled 5f levels of plutonium too high and the empty ones too low, so the real gap may be much wider than r²SCAN's, as it was by 1.5 to 2 eV in our tests of three dioxides.", "r²SCAN can choose the wrong magnetic order, or give one to a crystal that really has none."], "caution": "The crystal's structure or ground state is in some doubt; see the notes after the results.", "values": {"band_gap_eV": 3.1, "gap_type": "direct", "valence_top_at": "zone-boundary point k = (0, 0, 1.5)", "conduction_bottom_at": "zone-boundary point k = (0, 0, 1.5)", "least_direct_gap_eV": 3.1, "band_gap_with_spin_orbit_eV": null}, "structure": {"cell": {"a": 5.631, "c": 17.378}, "sites": [["Ba", "6c", 0, 0, 0.2159], ["Be", "6c", 0, 0, 0.417], ["Pu", "3a", 0, 0, 0], ["O", "18h", 0.1583, 0.8417, 0.5843]], "relaxed_in": "r²SCAN", "starting_structure": "a calculated one from the Alexandria database"}, "ground_state": {"method": "r²SCAN", "program": "dft", "energy_above_hull_meV_per_atom": 46, "band_gap_eV": 1.08, "band_gap_with_spin_orbit_eV": 1.16, "magnetic_order": "ferromagnetic"}, "notes_on_the_results": {"notes": ["Both edges belong to the majority spin.", "HSE06 with spin–orbit coupling isn't set up here for magnets. The change that the coupling makes in r²SCAN would leave a gap of 3.19 eV, but what it does to this partly filled shell there needn't hold in HSE06.", "The remaining notes are on the crystal's structure and ground state.", "The ground state's moments on plutonium are the spins alone, without the orbital moments that spin–orbit coupling brings. The real moments on plutonium, and their order, may be quite different, or they may vanish."]}, "run_times": {"this_property": ["HSE06 single point with band energies, 2 runs (11 atoms, 4×4×4 k-mesh, bands at 1 k-point, spin-polarised): 51 to 74 s each on 16 vCPUs (Intel Xeon).", "PBEsol+U single point, 2 runs (11 atoms, 16 k-points, spin-polarised): 4 to 5 s each on 4 vCPUs (Intel Xeon).", "PBEsol+U search for the lowest filling of the orbitals (11 atoms, 16 k-points, spin-polarised, light settings): 14 s on 4 vCPUs (Intel Xeon).", "Together these used 35 vCPU-minutes."]}}